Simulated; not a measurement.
{"material": "amorphous Al₀.₇Zn₀.₃O₁.₃₅ on GaN", "family": "amorphous insulators on GaN and silicon carbide", "design": {"channel": "GaN", "host": "Al", "guest": "Zn", "share": 0.3, "nitrogen": 0}, "what": "one periodic stack of amorphous Al₀.₇Zn₀.₃O₁.₃₅ and GaN(0001), with two interfaces", "formula": "Al40Ga120Zn17H18N120O86", "method": "Quenched from the melt with the learned potential PET-MAD, and partly relaxed in r²SCAN with the channel's inner planes held. The barriers use this stack's line-up, HSE06 edges for the channel, and dielectric-dependent PBE0 edges for the vibrating glass. The channel is two mirrored halves, whose backs are capped with hydrogen and face each other across a gap.", "check_against_measurements": {"summary": "Barriers for holes were compared with 18 photoemission values from three groups, mostly of simple oxides on GaN. A change of insulator within one group's values was 0.63 eV off, against 1.03 eV for predicting no change, but among the metal oxides alone it was hardly better than predicting no change. Barriers for electrons failed the same check (1.6 eV off, no better than no change), and oxynitrides, the interface's own dipole and the other properties are unchecked.", "properties": {"barrier for holes": {"bar": "missed, with an error in a change of 0.63 eV, where 0.5 was allowed and predicting no change gives 1.03", "least_change_taken_as_resolved": "0.65 eV"}}, "failed": {"barrier for electrons": "an error in a change of 1.63 eV, against a bar of 0.50 and 1.60 for predicting no change"}}, "known_limit": "Against 12 measured cases on GaN and SiC, ten of this method's conduction edges were within about 0.8 eV, as often high as low. MgO's was about 3 eV too low, and that of an oxide of Al and Ti 1.5 eV too high. So a change in the barrier for electrons between insulators was no better than predicting none.", "caveats": ["By our own rule, a cell is partly crystallised if its cations' strongest Bragg peak is over half a perfect crystal's. Glassy ones have 0.15 to 0.4 of it, and some lie between.", "The hybrid's gaps of these glasses can miss those of real films by about 2 eV either way. Silica's is 9.9 eV against a measured 8.9 (Afanas'ev and Stesmans, 2000), and MgO's barriers on GaN are 2.3 eV for holes and 0.1 for electrons, against a measured 1.2 and 2.8 (Supardan and colleagues, 2019)."], "against_photoemission": "This very pair wasn't compared. In the check's Al₂O₃ on GaN, the insulator's conduction edge over the channel's valence edge is 0.13 eV above the median of 3 series of measurements (whose values span 0.8 eV), and the barrier for holes is within 0.1 eV of the median of 2 series of measurements (whose values span 0.8 eV). This design may miss by another amount.", "quench_ps": 14.1, "partly_crystallised": false, "strongest_bragg_peak_of_the_cations": 0.169, "barriers_ev": {"electrons": 2.077, "holes": 0.819}, "r2scan_gap_at_one_k_point_ev": 1.706, "largest_force_left_ev_angstrom": 0.091, "structure_from_learned_potential": {"lattice_angstrom": [[9.567, 5.524, 0.0], [-9.567, 5.524, 0.0], [0.0, 0.0, 47.91]], "sites_fractional": [["Ga", 0.0025, 0.5036, 0.5857], ["Ga", 0.1661, 0.8324, 0.5856], ["Ga", 0.9953, 0.9979, 0.5846], ["Ga", 0.1686, 0.332, 0.5844], ["Ga", 0.3296, 0.6629, 0.5837], ["Ga", 0.3299, 0.1622, 0.5843], ["Ga", 0.5019, 0.5005, 0.5838], ["Ga", 0.6636, 0.8356, 0.5864], ["Ga", 0.4994, 0.0024, 0.5824], ["Ga", 0.6662, 0.3304, 0.5861], ["Ga", 0.8313, 0.6651, 0.5876], ["Ga", 0.8375, 0.1727, 0.5867], ["N", 0.1654, 0.6679, 0.5714], ["N", 0.3306, 0.9976, 0.571], ["N", 0.1644, 0.1633, 0.5712], ["N", 0.3344, 0.4986, 0.5712], ["N", 0.4968, 0.8323, 0.5721], ["N", 0.4987, 0.3295, 0.5723], ["N", 0.6677, 0.6717, 0.5724], ["N", 0.8302, 0.0024, 0.5727], ["N", 0.6701, 0.1681, 0.5722], ["N", 0.8325, 0.4981, 0.5727], ["N", 0.9983, 0.8312, 0.5734], ["N", 0.0031, 0.3362, 0.5725], ["Ga", 0.1661, 0.6668, 0.5311], ["Ga", 0.3323, 0.9994, 0.5307], ["Ga", 0.1664, 0.1662, 0.531], ["Ga", 0.3335, 0.4996, 0.5309], ["Ga", 0.5, 0.8327, 0.5312], ["Ga", 0.5001, 0.3326, 0.5314], ["Ga", 0.6676, 0.6681, 0.5317], ["Ga", 0.8327, 0.0005, 0.5317], ["Ga", 0.6682, 0.1679, 0.5313], ["Ga", 0.8334, 0.5, 0.5319], ["Ga", 0.9995, 0.8325, 0.532], ["Ga", 0.0003, 0.3338, 0.5316], ["N", 0.0, 0.5, 0.5181], ["N", 0.1667, 0.8333, 0.5181], ["N", 0.0, 0.0, 0.5181], ["N", 0.1667, 0.3333, 0.5181], ["N", 0.3333, 0.6667, 0.5181], ["N", 0.3333, 0.1667, 0.5181], ["N", 0.5, 0.5, 0.5181], ["N", 0.6667, 0.8333, 0.5181], ["N", 0.5, 0.0, 0.5181], ["N", 0.6667, 0.3333, 0.5181], ["N", 0.8333, 0.6667, 0.5181], ["N", 0.8333, 0.1667, 0.5181], ["Ga", 0.0, 0.5, 0.4772], ["Ga", 0.1667, 0.8333, 0.4772], ["Ga", 0.0, 0.0, 0.4772], ["Ga", 0.1667, 0.3333, 0.4772], ["Ga", 0.3333, 0.6667, 0.4772], ["Ga", 0.3333, 0.1667, 0.4772], ["Ga", 0.5, 0.5, 0.4772], ["Ga", 0.6667, 0.8333, 0.4772], ["Ga", 0.5, 0.0, 0.4772], ["Ga", 0.6667, 0.3333, 0.4772], ["Ga", 0.8333, 0.6667, 0.4772], ["Ga", 0.8333, 0.1667, 0.4772], ["N", 0.1667, 0.6667, 0.4639], ["N", 0.3333, 1.0, 0.4639], ["N", 0.1667, 0.1667, 0.4639], ["N", 0.3333, 0.5, 0.4639], ["N", 0.5, 0.8333, 0.4639], ["N", 0.5, 0.3333, 0.4639], ["N", 0.6667, 0.6667, 0.4639], ["N", 0.8333, 1.0, 0.4639], ["N", 0.6667, 0.1667, 0.4639], ["N", 0.8333, 0.5, 0.4639], ["N", 0.0, 0.8333, 0.4639], ["N", 1.0, 0.3333, 0.4639], ["Ga", 0.1667, 0.6667, 0.423], ["Ga", 0.3333, 1.0, 0.423], ["Ga", 0.1667, 0.1667, 0.423], ["Ga", 0.3333, 0.5, 0.423], ["Ga", 0.5, 0.8333, 0.423], ["Ga", 0.5, 0.3333, 0.423], ["Ga", 0.6667, 0.6667, 0.423], ["Ga", 0.8333, 1.0, 0.423], ["Ga", 0.6667, 0.1667, 0.423], ["Ga", 0.8333, 0.5, 0.423], ["Ga", 0.0, 0.8333, 0.423], ["Ga", 1.0, 0.3333, 0.423], ["N", 0.0, 0.5, 0.4096], ["N", 0.1667, 0.8333, 0.4096], ["N", 0.0, 0.0, 0.4096], ["N", 0.1667, 0.3333, 0.4096], ["N", 0.3333, 0.6667, 0.4096], ["N", 0.3333, 0.1667, 0.4096], ["N", 0.5, 0.5, 0.4096], ["N", 0.6667, 0.8333, 0.4096], ["N", 0.5, 0.0, 0.4096], ["N", 0.6667, 0.3333, 0.4096], ["N", 0.8333, 0.6667, 0.4096], ["N", 0.8333, 0.1667, 0.4096], ["Ga", 0.0, 0.5, 0.3688], ["Ga", 0.1667, 0.8333, 0.3688], ["Ga", 0.0, 0.0, 0.3688], ["Ga", 0.1667, 0.3333, 0.3688], ["Ga", 0.3333, 0.6667, 0.3688], ["Ga", 0.3333, 0.1667, 0.3688], ["Ga", 0.5, 0.5, 0.3688], ["Ga", 0.6667, 0.8333, 0.3688], ["Ga", 0.5, 0.0, 0.3688], ["Ga", 0.6667, 0.3333, 0.3688], ["Ga", 0.8333, 0.6667, 0.3688], ["Ga", 0.8333, 0.1667, 0.3688], ["N", 0.1667, 0.6667, 0.3554], ["N", 0.3333, 1.0, 0.3554], ["N", 0.1667, 0.1667, 0.3554], ["N", 0.3333, 0.5, 0.3554], ["N", 0.5, 0.8333, 0.3554], ["N", 0.5, 0.3333, 0.3554], ["N", 0.6667, 0.6667, 0.3554], ["N", 0.8333, 1.0, 0.3554], ["N", 0.6667, 0.1667, 0.3554], ["N", 0.8333, 0.5, 0.3554], ["N", 0.0, 0.8333, 0.3554], ["N", 1.0, 0.3333, 0.3554], ["H", 0.3333, 1.0, 0.3341], ["H", 0.1667, 0.1667, 0.3341], ["H", 0.3333, 0.5, 0.3341], ["H", 0.5, 0.8333, 0.3341], ["H", 0.6667, 0.6667, 0.3341], ["H", 0.6667, 0.1667, 0.3341], ["H", 0.8333, 0.5, 0.3341], ["H", 0.0, 0.8333, 0.3341], ["H", 1.0, 0.3333, 0.3341], ["Ga", 0.0018, 0.4993, 0.0003], ["Ga", 0.1747, 0.8333, 0.001], ["Ga", 0.0158, 0.0053, 0.9997], ["Ga", 0.1743, 0.3306, 0.0008], ["Ga", 0.3334, 0.661, 0.0007], ["Ga", 0.3499, 0.1681, 0.0008], ["Ga", 0.5084, 0.5013, 0.0019], ["Ga", 0.6646, 0.8235, 0.9993], ["Ga", 0.5002, 0.9899, 0.9985], ["Ga", 0.6691, 0.3337, 0.9969], ["Ga", 0.8393, 0.6701, 0.0008], ["Ga", 0.8366, 0.1646, 0.0041], ["N", 0.1683, 0.6632, 0.0138], ["N", 0.3409, 0.9979, 0.0141], ["N", 0.1794, 0.1688, 0.0137], ["N", 0.3376, 0.4975, 0.0138], ["N", 0.5019, 0.8276, 0.0139], ["N", 0.5104, 0.336, 0.0147], ["N", 0.6742, 0.6679, 0.0149], ["N", 0.8384, 0.9966, 0.0107], ["N", 0.6679, 0.1636, 0.011], ["N", 0.8359, 0.4996, 0.0125], ["N", 0.0069, 0.8358, 0.0139], ["N", 0.0041, 0.3305, 0.0134], ["Ga", 0.1671, 0.6666, 0.0544], ["Ga", 0.3343, 0.9997, 0.0543], ["Ga", 0.1689, 0.167, 0.0544], ["Ga", 0.3344, 0.5001, 0.0545], ["Ga", 0.5001, 0.8328, 0.0542], ["Ga", 0.5016, 0.3337, 0.0546], ["Ga", 0.6677, 0.6669, 0.0548], ["Ga", 0.8337, 0.9979, 0.054], ["Ga", 0.6649, 0.1666, 0.0537], ["Ga", 0.8328, 0.4997, 0.0536], ["Ga", 0.0009, 0.8334, 0.0543], ["Ga", 0.0015, 0.3341, 0.0548], ["N", 0.0, 0.5, 0.0676], ["N", 0.1667, 0.8333, 0.0676], ["N", 0.0, 0.0, 0.0676], ["N", 0.1667, 0.3333, 0.0676], ["N", 0.3333, 0.6667, 0.0676], ["N", 0.3333, 0.1667, 0.0676], ["N", 0.5, 0.5, 0.0676], ["N", 0.6667, 0.8333, 0.0676], ["N", 0.5, 0.0, 0.0676], ["N", 0.6667, 0.3333, 0.0676], ["N", 0.8333, 0.6667, 0.0676], ["N", 0.8333, 0.1667, 0.0676], ["Ga", 0.0, 0.5, 0.1084], ["Ga", 0.1667, 0.8333, 0.1084], ["Ga", 0.0, 0.0, 0.1084], ["Ga", 0.1667, 0.3333, 0.1084], ["Ga", 0.3333, 0.6667, 0.1084], ["Ga", 0.3333, 0.1667, 0.1084], ["Ga", 0.5, 0.5, 0.1084], ["Ga", 0.6667, 0.8333, 0.1084], ["Ga", 0.5, 0.0, 0.1084], ["Ga", 0.6667, 0.3333, 0.1084], ["Ga", 0.8333, 0.6667, 0.1084], ["Ga", 0.8333, 0.1667, 0.1084], ["N", 0.1667, 0.6667, 0.1218], ["N", 0.3333, 1.0, 0.1218], ["N", 0.1667, 0.1667, 0.1218], ["N", 0.3333, 0.5, 0.1218], ["N", 0.5, 0.8333, 0.1218], ["N", 0.5, 0.3333, 0.1218], ["N", 0.6667, 0.6667, 0.1218], ["N", 0.8333, 1.0, 0.1218], ["N", 0.6667, 0.1667, 0.1218], ["N", 0.8333, 0.5, 0.1218], ["N", 0.0, 0.8333, 0.1218], ["N", 1.0, 0.3333, 0.1218], ["Ga", 0.1667, 0.6667, 0.1626], ["Ga", 0.3333, 1.0, 0.1626], ["Ga", 0.1667, 0.1667, 0.1626], ["Ga", 0.3333, 0.5, 0.1626], ["Ga", 0.5, 0.8333, 0.1626], ["Ga", 0.5, 0.3333, 0.1626], ["Ga", 0.6667, 0.6667, 0.1626], ["Ga", 0.8333, 1.0, 0.1626], ["Ga", 0.6667, 0.1667, 0.1626], ["Ga", 0.8333, 0.5, 0.1626], ["Ga", 0.0, 0.8333, 0.1626], ["Ga", 1.0, 0.3333, 0.1626], ["N", 0.0, 0.5, 0.176], ["N", 0.1667, 0.8333, 0.176], ["N", 0.0, 0.0, 0.176], ["N", 0.1667, 0.3333, 0.176], ["N", 0.3333, 0.6667, 0.176], ["N", 0.3333, 0.1667, 0.176], ["N", 0.5, 0.5, 0.176], ["N", 0.6667, 0.8333, 0.176], ["N", 0.5, 0.0, 0.176], ["N", 0.6667, 0.3333, 0.176], ["N", 0.8333, 0.6667, 0.176], ["N", 0.8333, 0.1667, 0.176], ["Ga", 0.0, 0.5, 0.2168], ["Ga", 0.1667, 0.8333, 0.2168], ["Ga", 0.0, 0.0, 0.2168], ["Ga", 0.1667, 0.3333, 0.2168], ["Ga", 0.3333, 0.6667, 0.2168], ["Ga", 0.3333, 0.1667, 0.2168], ["Ga", 0.5, 0.5, 0.2168], ["Ga", 0.6667, 0.8333, 0.2168], ["Ga", 0.5, 0.0, 0.2168], ["Ga", 0.6667, 0.3333, 0.2168], ["Ga", 0.8333, 0.6667, 0.2168], ["Ga", 0.8333, 0.1667, 0.2168], ["N", 0.1667, 0.6667, 0.2302], ["N", 0.3333, 1.0, 0.2302], ["N", 0.1667, 0.1667, 0.2302], ["N", 0.3333, 0.5, 0.2302], ["N", 0.5, 0.8333, 0.2302], ["N", 0.5, 0.3333, 0.2302], ["N", 0.6667, 0.6667, 0.2302], ["N", 0.8333, 1.0, 0.2302], ["N", 0.6667, 0.1667, 0.2302], ["N", 0.8333, 0.5, 0.2302], ["N", 0.0, 0.8333, 0.2302], ["N", 1.0, 0.3333, 0.2302], ["H", 0.3333, 1.0, 0.2515], ["H", 0.1667, 0.1667, 0.2515], ["H", 0.3333, 0.5, 0.2515], ["H", 0.5, 0.8333, 0.2515], ["H", 0.6667, 0.6667, 0.2515], ["H", 0.6667, 0.1667, 0.2515], ["H", 0.8333, 0.5, 0.2515], ["H", 0.0, 0.8333, 0.2515], ["H", 1.0, 0.3333, 0.2515], ["Zn", 0.3466, 0.4972, 0.6366], ["Al", 0.0895, 0.2334, 0.7883], ["O", 0.6937, 0.354, 0.9583], ["O", 0.2718, 0.7781, 0.8241], ["Al", 0.6835, 0.655, 0.9433], ["Al", 0.1674, 0.3257, 0.6839], ["O", 0.6501, 0.0457, 0.6671], ["O", 0.9875, 0.4396, 0.7261], ["O", 0.6859, 0.3965, 0.8241], ["Al", 0.9595, 0.3239, 0.8417], ["O", 0.2374, 0.1729, 0.8586], ["Zn", 0.3699, 0.7754, 0.7595], ["O", 0.7985, 0.5196, 0.7798], ["O", 0.4573, 0.9438, 0.7824], ["O", 0.1949, 0.3155, 0.6223], ["O", 0.0503, 0.9592, 0.7195], ["Al", 0.1608, 0.4792, 0.9479], ["Al", 0.9497, 0.2604, 0.7333], ["Zn", 0.6036, 0.1918, 0.6543], ["O", 0.2873, 0.1099, 0.6227], ["O", 0.8532, 0.9868, 0.6829], ["O", 0.4558, 0.6635, 0.7574], ["O", 0.3421, 0.275, 0.9255], ["Al", 0.1847, 0.8732, 0.8933], ["Al", 0.0642, 0.1425, 0.8551], ["O", 0.3036, 0.0496, 0.7438], ["Al", 0.6059, 0.755, 0.8288], ["Zn", 0.3734, 0.2054, 0.8891], ["O", 0.5749, 0.8414, 0.7101], ["O", 0.8483, 0.2244, 0.9337], ["O", 0.7895, 0.1407, 0.721], ["O", 0.8038, 0.6375, 0.6245], ["O", 0.614, 0.7678, 0.9628], ["Al", 0.6551, 0.4915, 0.6356], ["Al", 0.929, 0.3621, 0.6443], ["Zn", 0.3528, 0.1079, 0.7061], ["Zn", 0.3604, 0.0055, 0.9443], ["O", 0.1729, 0.8448, 0.963], ["O", 0.9051, 0.6172, 0.7103], ["Zn", 0.265, 0.0424, 0.8359], ["Zn", 0.9362, 0.928, 0.9007], ["Al", 0.3328, 0.9865, 0.6396], ["Al", 0.1598, 0.1509, 0.6347], ["Zn", 0.5016, 0.3493, 0.743], ["Al", 0.0094, 0.4945, 0.6908], ["O", 0.4587, 0.6234, 0.8156], ["O", 0.8415, 0.4103, 0.672], ["O", 0.67, 0.3678, 0.7234], ["O", 0.5906, 0.908, 0.8304], ["Al", 0.8277, 0.7712, 0.8522], ["O", 0.3781, 0.8284, 0.6571], ["O", 0.7632, 0.7897, 0.7477], ["Al", 0.5146, 0.3538, 0.9439], ["Al", 0.3976, 0.0608, 0.7746], ["O", 0.854, 0.7165, 0.9626], ["O", 0.6626, 0.7598, 0.8636], ["O", 0.1199, 0.4517, 0.9138], ["Al", 0.4129, 0.5361, 0.7847], ["Zn", 0.716, 0.0415, 0.8563], ["O", 0.194, 0.8268, 0.6246], ["O", 0.0365, 0.2196, 0.8241], ["O", 0.1411, 0.6433, 0.6762], ["Al", 0.4724, 0.7821, 0.9469], ["O", 0.5249, 0.2355, 0.776], ["O", 0.5445, 0.5018, 0.9648], ["O", 0.0051, 0.6809, 0.8202], ["O", 0.0047, 0.4763, 0.9622], ["O", 0.7669, 0.7607, 0.8168], ["Al", 0.7281, 0.4855, 0.8908], ["Al", 0.127, 0.9879, 0.7551], ["O", 0.1547, 0.877, 0.8577], ["O", 0.0278, 0.5161, 0.6244], ["O", 0.168, 0.3283, 0.9617], ["O", 0.9459, 0.9546, 0.8599], ["Al", 0.1461, 0.782, 0.7961], ["O", 0.9865, 0.2356, 0.8724], ["O", 0.8713, 0.4681, 0.9076], ["Al", 0.1966, 0.6787, 0.6414], ["O", 0.7548, 0.0097, 0.8931], ["O", 0.9955, 0.0216, 0.6229], ["O", 0.3368, 0.4616, 0.6765], ["O", 0.758, 0.7856, 0.9169], ["O", 0.1421, 0.1608, 0.6708], ["Zn", 0.3803, 0.7961, 0.6957], ["O", 0.0718, 0.0256, 0.962], ["Al", 0.8699, 0.5079, 0.8139], ["O", 0.286, 0.8007, 0.7262], ["O", 0.0338, 0.122, 0.9149], ["Zn", 0.8341, 0.4497, 0.746], ["Al", 0.7503, 0.4715, 0.6944], ["Al", 0.0188, 0.0676, 0.6986], ["Al", 0.1676, 0.1923, 0.9395], ["Al", 0.7129, 0.0053, 0.6983], ["O", 0.4928, 0.021, 0.6212], ["O", 0.4738, 0.0858, 0.8349], ["O", 0.0454, 0.3701, 0.6712], ["O", 0.6565, 0.3348, 0.6253], ["O", 0.657, 0.876, 0.6244], ["O", 0.4907, 0.772, 0.912], ["O", 0.2368, 0.407, 0.7851], ["O", 0.3844, 0.2953, 0.7108], ["Zn", 0.0986, 0.471, 0.7831], ["Al", 0.5444, 0.9183, 0.642], ["O", 0.0308, 0.8029, 0.7651], ["O", 0.3126, 0.6339, 0.9616], ["O", 0.5078, 0.4945, 0.6222], ["O", 0.2421, 0.9737, 0.7962], ["O", 0.8193, 0.6232, 0.8671], ["Zn", 0.8384, 0.0178, 0.6425], ["Al", 0.4458, 0.9221, 0.8195], ["Zn", 0.8334, 0.7471, 0.7811], ["O", 0.4231, 0.1847, 0.9655], ["O", 0.6181, 0.4601, 0.6716], ["O", 0.4745, 0.9335, 0.9615], ["O", 0.4079, 0.0873, 0.6702], ["Al", 0.4762, 0.4519, 0.6925], ["Al", 0.618, 0.3994, 0.7912], ["Al", 0.6485, 0.8239, 0.8967], ["O", 0.1629, 0.7054, 0.8885], ["O", 0.1618, 0.6613, 0.773], ["Al", 0.0265, 0.8492, 0.9501], ["O", 0.3342, 0.0205, 0.9057], ["O", 0.7695, 0.2291, 0.8487], ["O", 0.8535, 0.2025, 0.6257], ["O", 0.0757, 0.2352, 0.7145], ["Al", 0.9063, 0.1682, 0.9058], ["O", 0.9469, 0.4067, 0.8099], ["O", 0.0384, 0.503, 0.8571], ["Al", 0.5935, 0.7216, 0.7331], ["Al", 0.6198, 0.2469, 0.847], ["Zn", 0.0966, 0.701, 0.7364], ["O", 0.3095, 0.6353, 0.6217], ["Al", 0.1306, 0.703, 0.8497], ["O", 0.0454, 0.8508, 0.9146], ["Al", 0.0472, 0.5263, 0.8936], ["Zn", 0.8845, 0.7715, 0.7227], ["O", 0.9803, 0.2727, 0.7681], ["O", 0.5878, 0.3155, 0.8777], ["Al", 0.8462, 0.3761, 0.94], ["O", 0.6368, 0.4994, 0.9201], ["O", 0.0922, 0.0923, 0.7752], ["O", 0.5825, 0.5836, 0.7143], ["O", 0.5234, 0.4685, 0.7762]]}, "structure_after_r2scan": {"lattice_angstrom": [[9.567, 5.524, 0.0], [-9.567, 5.524, 0.0], [0.0, 0.0, 47.91]], "sites_fractional": [["Ga", 0.0016, 0.5025, 0.5859], ["Ga", 0.1643, 0.8315, 0.5857], ["Ga", 0.9936, 0.9973, 0.5848], ["Ga", 0.1672, 0.3301, 0.5847], ["Ga", 0.3286, 0.6626, 0.584], ["Ga", 0.3276, 0.1604, 0.5847], ["Ga", 0.5, 0.5, 0.584], ["Ga", 0.6614, 0.8358, 0.5868], ["Ga", 0.4975, 0.0022, 0.5827], ["Ga", 0.664, 0.3299, 0.5867], ["Ga", 0.8299, 0.6646, 0.5875], ["Ga", 0.836, 0.1724, 0.5866], ["N", 0.1642, 0.667, 0.5715], ["N", 0.3288, 0.9969, 0.5709], ["N", 0.1629, 0.1622, 0.5712], ["N", 0.3325, 0.4979, 0.5714], ["N", 0.4953, 0.8323, 0.5721], ["N", 0.4967, 0.3285, 0.5725], ["N", 0.666, 0.6718, 0.5725], ["N", 0.8286, 0.0017, 0.5727], ["N", 0.6683, 0.1681, 0.5723], ["N", 0.8314, 0.497, 0.5729], ["N", 0.997, 0.8309, 0.5733], ["N", 0.0025, 0.3356, 0.5724], ["Ga", 0.166, 0.6667, 0.5312], ["Ga", 0.3321, 0.9994, 0.5308], ["Ga", 0.1663, 0.1661, 0.5311], ["Ga", 0.3332, 0.4995, 0.5311], ["Ga", 0.4999, 0.8328, 0.5313], ["Ga", 0.4998, 0.3324, 0.5316], ["Ga", 0.6674, 0.6683, 0.5319], ["Ga", 0.8323, 0.0004, 0.5319], ["Ga", 0.6679, 0.168, 0.5315], ["Ga", 0.8332, 0.4997, 0.5322], ["Ga", 0.9994, 0.8326, 0.5321], ["Ga", 0.0004, 0.3339, 0.5317], ["N", 0.0, 0.5, 0.5181], ["N", 0.1667, 0.8333, 0.5181], ["N", 0.0, 0.0, 0.5181], ["N", 0.1667, 0.3333, 0.5181], ["N", 0.3333, 0.6667, 0.5181], ["N", 0.3333, 0.1667, 0.5181], ["N", 0.5, 0.5, 0.5181], ["N", 0.6667, 0.8333, 0.5181], ["N", 0.5, 0.0, 0.5181], ["N", 0.6667, 0.3333, 0.5181], ["N", 0.8333, 0.6667, 0.5181], ["N", 0.8333, 0.1667, 0.5181], ["Ga", 0.0, 0.5, 0.4772], ["Ga", 0.1667, 0.8333, 0.4772], ["Ga", 0.0, 0.0, 0.4772], ["Ga", 0.1667, 0.3333, 0.4772], ["Ga", 0.3333, 0.6667, 0.4772], ["Ga", 0.3333, 0.1667, 0.4772], ["Ga", 0.5, 0.5, 0.4772], ["Ga", 0.6667, 0.8333, 0.4772], ["Ga", 0.5, 0.0, 0.4772], ["Ga", 0.6667, 0.3333, 0.4772], ["Ga", 0.8333, 0.6667, 0.4772], ["Ga", 0.8333, 0.1667, 0.4772], ["N", 0.1667, 0.6667, 0.4639], ["N", 0.3333, 1.0, 0.4639], ["N", 0.1667, 0.1667, 0.4639], ["N", 0.3333, 0.5, 0.4639], ["N", 0.5, 0.8333, 0.4639], ["N", 0.5, 0.3333, 0.4639], ["N", 0.6667, 0.6667, 0.4639], ["N", 0.8333, 1.0, 0.4639], ["N", 0.6667, 0.1667, 0.4639], ["N", 0.8333, 0.5, 0.4639], ["N", 0.0, 0.8333, 0.4639], ["N", 1.0, 0.3333, 0.4639], ["Ga", 0.1667, 0.6667, 0.423], ["Ga", 0.3333, 1.0, 0.423], ["Ga", 0.1667, 0.1667, 0.423], ["Ga", 0.3333, 0.5, 0.423], ["Ga", 0.5, 0.8333, 0.423], ["Ga", 0.5, 0.3333, 0.423], ["Ga", 0.6667, 0.6667, 0.423], ["Ga", 0.8333, 1.0, 0.423], ["Ga", 0.6667, 0.1667, 0.423], ["Ga", 0.8333, 0.5, 0.423], ["Ga", 0.0, 0.8333, 0.423], ["Ga", 1.0, 0.3333, 0.423], ["N", 0.0, 0.5, 0.4096], ["N", 0.1667, 0.8333, 0.4096], ["N", 0.0, 0.0, 0.4096], ["N", 0.1667, 0.3333, 0.4096], ["N", 0.3333, 0.6667, 0.4096], ["N", 0.3333, 0.1667, 0.4096], ["N", 0.5, 0.5, 0.4096], ["N", 0.6667, 0.8333, 0.4096], ["N", 0.5, 0.0, 0.4096], ["N", 0.6667, 0.3333, 0.4096], ["N", 0.8333, 0.6667, 0.4096], ["N", 0.8333, 0.1667, 0.4096], ["Ga", 0.0, 0.5, 0.3688], ["Ga", 0.1667, 0.8333, 0.3688], ["Ga", 0.0, 0.0, 0.3688], ["Ga", 0.1667, 0.3333, 0.3688], ["Ga", 0.3333, 0.6667, 0.3688], ["Ga", 0.3333, 0.1667, 0.3688], ["Ga", 0.5, 0.5, 0.3688], ["Ga", 0.6667, 0.8333, 0.3688], ["Ga", 0.5, 0.0, 0.3688], ["Ga", 0.6667, 0.3333, 0.3688], ["Ga", 0.8333, 0.6667, 0.3688], ["Ga", 0.8333, 0.1667, 0.3688], ["N", 0.1667, 0.6667, 0.3554], ["N", 0.3333, 1.0, 0.3554], ["N", 0.1667, 0.1667, 0.3554], ["N", 0.3333, 0.5, 0.3554], ["N", 0.5, 0.8333, 0.3554], ["N", 0.5, 0.3333, 0.3554], ["N", 0.6667, 0.6667, 0.3554], ["N", 0.8333, 1.0, 0.3554], ["N", 0.6667, 0.1667, 0.3554], ["N", 0.8333, 0.5, 0.3554], ["N", 0.0, 0.8333, 0.3554], ["N", 1.0, 0.3333, 0.3554], ["H", 0.3333, 1.0, 0.3341], ["H", 0.1667, 0.1667, 0.3341], ["H", 0.3333, 0.5, 0.3341], ["H", 0.5, 0.8333, 0.3341], ["H", 0.6667, 0.6667, 0.3341], ["H", 0.6667, 0.1667, 0.3341], ["H", 0.8333, 0.5, 0.3341], ["H", 0.0, 0.8333, 0.3341], ["H", 1.0, 0.3333, 0.3341], ["Ga", 0.9979, 0.5018, 0.0005], ["Ga", 0.1711, 0.835, 0.0005], ["Ga", 0.0122, 0.0076, 0.9997], ["Ga", 0.1702, 0.3331, 0.0006], ["Ga", 0.3299, 0.6625, 0.0011], ["Ga", 0.3459, 0.1699, 0.0001], ["Ga", 0.5042, 0.5027, 0.0021], ["Ga", 0.6607, 0.8255, 0.9994], ["Ga", 0.4965, 0.9926, 0.9984], ["Ga", 0.6658, 0.3369, 0.997], ["Ga", 0.8354, 0.6724, 0.0005], ["Ga", 0.8341, 0.1676, 0.0032], ["N", 0.1653, 0.6656, 0.0139], ["N", 0.3372, 0.0002, 0.0139], ["N", 0.1764, 0.1715, 0.0136], ["N", 0.334, 0.499, 0.014], ["N", 0.4983, 0.8301, 0.014], ["N", 0.5067, 0.337, 0.0147], ["N", 0.6706, 0.6696, 0.0149], ["N", 0.8352, 0.9991, 0.0108], ["N", 0.6653, 0.1659, 0.0111], ["N", 0.8329, 0.5025, 0.0128], ["N", 0.0039, 0.8378, 0.0138], ["N", 0.001, 0.333, 0.0135], ["Ga", 0.1666, 0.667, 0.0543], ["Ga", 0.3339, 0.0001, 0.0541], ["Ga", 0.1688, 0.1676, 0.0541], ["Ga", 0.3338, 0.5001, 0.0545], ["Ga", 0.4996, 0.8331, 0.0542], ["Ga", 0.5011, 0.3337, 0.0544], ["Ga", 0.6674, 0.667, 0.0547], ["Ga", 0.8334, 0.9985, 0.0537], ["Ga", 0.6647, 0.1667, 0.0535], ["Ga", 0.8325, 0.5003, 0.0536], ["Ga", 0.0005, 0.8336, 0.0541], ["Ga", 0.001, 0.3342, 0.0546], ["N", 0.0, 0.5, 0.0676], ["N", 0.1667, 0.8333, 0.0676], ["N", 0.0, 0.0, 0.0676], ["N", 0.1667, 0.3333, 0.0676], ["N", 0.3333, 0.6667, 0.0676], ["N", 0.3333, 0.1667, 0.0676], ["N", 0.5, 0.5, 0.0676], ["N", 0.6667, 0.8333, 0.0676], ["N", 0.5, 0.0, 0.0676], ["N", 0.6667, 0.3333, 0.0676], ["N", 0.8333, 0.6667, 0.0676], ["N", 0.8333, 0.1667, 0.0676], ["Ga", 0.0, 0.5, 0.1084], ["Ga", 0.1667, 0.8333, 0.1084], ["Ga", 0.0, 0.0, 0.1084], ["Ga", 0.1667, 0.3333, 0.1084], ["Ga", 0.3333, 0.6667, 0.1084], ["Ga", 0.3333, 0.1667, 0.1084], ["Ga", 0.5, 0.5, 0.1084], ["Ga", 0.6667, 0.8333, 0.1084], ["Ga", 0.5, 0.0, 0.1084], ["Ga", 0.6667, 0.3333, 0.1084], ["Ga", 0.8333, 0.6667, 0.1084], ["Ga", 0.8333, 0.1667, 0.1084], ["N", 0.1667, 0.6667, 0.1218], ["N", 0.3333, 1.0, 0.1218], ["N", 0.1667, 0.1667, 0.1218], ["N", 0.3333, 0.5, 0.1218], ["N", 0.5, 0.8333, 0.1218], ["N", 0.5, 0.3333, 0.1218], ["N", 0.6667, 0.6667, 0.1218], ["N", 0.8333, 1.0, 0.1218], ["N", 0.6667, 0.1667, 0.1218], ["N", 0.8333, 0.5, 0.1218], ["N", 0.0, 0.8333, 0.1218], ["N", 1.0, 0.3333, 0.1218], ["Ga", 0.1667, 0.6667, 0.1626], ["Ga", 0.3333, 1.0, 0.1626], ["Ga", 0.1667, 0.1667, 0.1626], ["Ga", 0.3333, 0.5, 0.1626], ["Ga", 0.5, 0.8333, 0.1626], ["Ga", 0.5, 0.3333, 0.1626], ["Ga", 0.6667, 0.6667, 0.1626], ["Ga", 0.8333, 1.0, 0.1626], ["Ga", 0.6667, 0.1667, 0.1626], ["Ga", 0.8333, 0.5, 0.1626], ["Ga", 0.0, 0.8333, 0.1626], ["Ga", 1.0, 0.3333, 0.1626], ["N", 0.0, 0.5, 0.176], ["N", 0.1667, 0.8333, 0.176], ["N", 0.0, 0.0, 0.176], ["N", 0.1667, 0.3333, 0.176], ["N", 0.3333, 0.6667, 0.176], ["N", 0.3333, 0.1667, 0.176], ["N", 0.5, 0.5, 0.176], ["N", 0.6667, 0.8333, 0.176], ["N", 0.5, 0.0, 0.176], ["N", 0.6667, 0.3333, 0.176], ["N", 0.8333, 0.6667, 0.176], ["N", 0.8333, 0.1667, 0.176], ["Ga", 0.0, 0.5, 0.2168], ["Ga", 0.1667, 0.8333, 0.2168], ["Ga", 0.0, 0.0, 0.2168], ["Ga", 0.1667, 0.3333, 0.2168], ["Ga", 0.3333, 0.6667, 0.2168], ["Ga", 0.3333, 0.1667, 0.2168], ["Ga", 0.5, 0.5, 0.2168], ["Ga", 0.6667, 0.8333, 0.2168], ["Ga", 0.5, 0.0, 0.2168], ["Ga", 0.6667, 0.3333, 0.2168], ["Ga", 0.8333, 0.6667, 0.2168], ["Ga", 0.8333, 0.1667, 0.2168], ["N", 0.1667, 0.6667, 0.2302], ["N", 0.3333, 1.0, 0.2302], ["N", 0.1667, 0.1667, 0.2302], ["N", 0.3333, 0.5, 0.2302], ["N", 0.5, 0.8333, 0.2302], ["N", 0.5, 0.3333, 0.2302], ["N", 0.6667, 0.6667, 0.2302], ["N", 0.8333, 1.0, 0.2302], ["N", 0.6667, 0.1667, 0.2302], ["N", 0.8333, 0.5, 0.2302], ["N", 0.0, 0.8333, 0.2302], ["N", 1.0, 0.3333, 0.2302], ["H", 0.3333, 1.0, 0.2515], ["H", 0.1667, 0.1667, 0.2515], ["H", 0.3333, 0.5, 0.2515], ["H", 0.5, 0.8333, 0.2515], ["H", 0.6667, 0.6667, 0.2515], ["H", 0.6667, 0.1667, 0.2515], ["H", 0.8333, 0.5, 0.2515], ["H", 0.0, 0.8333, 0.2515], ["H", 1.0, 0.3333, 0.2515], ["Zn", 0.3425, 0.4958, 0.637], ["Al", 0.064, 0.2251, 0.7893], ["O", 0.6871, 0.3618, 0.9589], ["O", 0.2492, 0.7851, 0.8236], ["Al", 0.6726, 0.6576, 0.9434], ["Al", 0.1709, 0.3207, 0.6855], ["O", 0.6428, 0.0526, 0.6672], ["O", 0.9811, 0.4322, 0.7254], ["O", 0.6724, 0.4036, 0.8234], ["Al", 0.9401, 0.3263, 0.8422], ["O", 0.2174, 0.176, 0.859], ["Zn", 0.3479, 0.7721, 0.7601], ["O", 0.7834, 0.4954, 0.7772], ["O", 0.4355, 0.9447, 0.7823], ["O", 0.1937, 0.3122, 0.6224], ["O", 0.0262, 0.9513, 0.7212], ["Al", 0.1519, 0.4846, 0.9477], ["Al", 0.9411, 0.2545, 0.7331], ["Zn", 0.5913, 0.1946, 0.6556], ["O", 0.2801, 0.1041, 0.6225], ["O", 0.8414, 0.9903, 0.6824], ["O", 0.4295, 0.6553, 0.7558], ["O", 0.3286, 0.2801, 0.9252], ["Al", 0.1687, 0.8795, 0.8922], ["Al", 0.0435, 0.1447, 0.8564], ["O", 0.2857, 0.0662, 0.7438], ["Al", 0.5806, 0.7586, 0.8292], ["Zn", 0.3594, 0.2127, 0.8883], ["O", 0.5573, 0.8436, 0.7093], ["O", 0.8354, 0.229, 0.9348], ["O", 0.7781, 0.1385, 0.7217], ["O", 0.8029, 0.6381, 0.6243], ["O", 0.6047, 0.7704, 0.9632], ["Al", 0.6535, 0.4947, 0.636], ["Al", 0.93, 0.3605, 0.6446], ["Zn", 0.3375, 0.1141, 0.7056], ["Zn", 0.3535, 0.0092, 0.9429], ["O", 0.1647, 0.8472, 0.9627], ["O", 0.8957, 0.6211, 0.7124], ["Zn", 0.2448, 0.0464, 0.8355], ["Zn", 0.9192, 0.9298, 0.9018], ["Al", 0.3265, 0.9811, 0.6403], ["Al", 0.1555, 0.1473, 0.6354], ["Zn", 0.4952, 0.3468, 0.742], ["Al", 0.0139, 0.4873, 0.6908], ["O", 0.4435, 0.624, 0.8137], ["O", 0.8484, 0.4176, 0.6719], ["O", 0.6591, 0.3609, 0.7206], ["O", 0.5629, 0.9094, 0.8315], ["Al", 0.8058, 0.7793, 0.8525], ["O", 0.3708, 0.8358, 0.6571], ["O", 0.7446, 0.8144, 0.7496], ["Al", 0.5012, 0.3577, 0.9435], ["Al", 0.3803, 0.0642, 0.7738], ["O", 0.8456, 0.7211, 0.9626], ["O", 0.6367, 0.7586, 0.864], ["O", 0.1115, 0.4628, 0.9137], ["Al", 0.3961, 0.5299, 0.7834], ["Zn", 0.6925, 0.0434, 0.857], ["O", 0.1872, 0.8226, 0.6245], ["O", 0.0134, 0.2145, 0.8248], ["O", 0.1459, 0.6385, 0.6768], ["Al", 0.4621, 0.7842, 0.9475], ["O", 0.5155, 0.2348, 0.7748], ["O", 0.5331, 0.5046, 0.9649], ["O", 0.9838, 0.6783, 0.8192], ["O", 0.9966, 0.4819, 0.9623], ["O", 0.7528, 0.7926, 0.8174], ["Al", 0.7155, 0.4925, 0.8905], ["Al", 0.1084, 0.9853, 0.7558], ["O", 0.1299, 0.881, 0.857], ["O", 0.0295, 0.5146, 0.6246], ["O", 0.1575, 0.3323, 0.9616], ["O", 0.924, 0.9597, 0.8614], ["Al", 0.1217, 0.7818, 0.7948], ["O", 0.9663, 0.239, 0.8733], ["O", 0.859, 0.474, 0.9076], ["Al", 0.1952, 0.678, 0.6416], ["O", 0.7319, 0.0119, 0.894], ["O", 0.9911, 0.0209, 0.623], ["O", 0.3349, 0.4644, 0.6766], ["O", 0.7404, 0.788, 0.9171], ["O", 0.1364, 0.1531, 0.6717], ["Zn", 0.3604, 0.7966, 0.6963], ["O", 0.0643, 0.0298, 0.962], ["Al", 0.8559, 0.5052, 0.8111], ["O", 0.2707, 0.8113, 0.7269], ["O", 0.0156, 0.1252, 0.9157], ["Zn", 0.8167, 0.4224, 0.7449], ["Al", 0.7542, 0.4779, 0.6942], ["Al", 0.004, 0.0592, 0.6988], ["Al", 0.1542, 0.1959, 0.9392], ["Al", 0.7004, 0.006, 0.6984], ["O", 0.4871, 0.0222, 0.6211], ["O", 0.4533, 0.0935, 0.8345], ["O", 0.046, 0.3629, 0.6712], ["O", 0.6513, 0.3358, 0.6258], ["O", 0.6517, 0.8799, 0.6246], ["O", 0.4721, 0.7715, 0.9127], ["O", 0.2193, 0.3928, 0.7849], ["O", 0.3779, 0.306, 0.7098], ["Zn", 0.0863, 0.4695, 0.7828], ["Al", 0.5399, 0.9228, 0.6426], ["O", 0.0177, 0.8031, 0.7646], ["O", 0.3042, 0.636, 0.9623], ["O", 0.5058, 0.4961, 0.6223], ["O", 0.2206, 0.9807, 0.7947], ["O", 0.8025, 0.6346, 0.8679], ["Zn", 0.8347, 0.0204, 0.6425], ["Al", 0.423, 0.9278, 0.8195], ["Zn", 0.8464, 0.8817, 0.784], ["O", 0.4139, 0.1884, 0.9644], ["O", 0.6215, 0.4713, 0.6719], ["O", 0.465, 0.9367, 0.9616], ["O", 0.396, 0.0889, 0.6704], ["Al", 0.4805, 0.4656, 0.6928], ["Al", 0.6072, 0.3999, 0.7898], ["Al", 0.6295, 0.8255, 0.8971], ["O", 0.1458, 0.7118, 0.8875], ["O", 0.1434, 0.6584, 0.7729], ["Al", 0.0191, 0.8537, 0.9501], ["O", 0.3208, 0.0252, 0.9047], ["O", 0.7494, 0.2309, 0.8483], ["O", 0.8526, 0.2039, 0.6253], ["O", 0.0679, 0.2284, 0.7151], ["Al", 0.8856, 0.168, 0.9064], ["O", 0.9357, 0.4055, 0.8099], ["O", 0.0187, 0.5056, 0.8571], ["Al", 0.5772, 0.7288, 0.7336], ["Al", 0.6032, 0.2544, 0.8463], ["Zn", 0.0784, 0.7039, 0.7357], ["O", 0.3114, 0.6387, 0.6221], ["Al", 0.1061, 0.7059, 0.8489], ["O", 0.0343, 0.8582, 0.9148], ["Al", 0.0352, 0.5328, 0.8933], ["Zn", 0.8561, 0.7549, 0.7304], ["O", 0.9622, 0.2677, 0.7682], ["O", 0.5735, 0.3233, 0.8774], ["Al", 0.8371, 0.3836, 0.94], ["O", 0.6254, 0.5029, 0.9204], ["O", 0.0291, 0.0583, 0.7772], ["O", 0.5849, 0.5992, 0.7146], ["O", 0.508, 0.4647, 0.7749]]}, "definitions": "The barrier for holes is the channel's valence edge less the insulator's, and that for electrons is the insulator's conduction edge less the channel's. By our own rule, the glass's valence edge passes over one filled level for every 20 anions, which in oxides usually puts it 0.2 to 0.7 eV under the highest, and with nitrogen can put it further. Its conduction edge passes over up to as many empty levels that are spread over fewer than ten atoms.", "run_times": ["r²SCAN and HSE06 on the channel's crystal (4 atoms): 11 s on 16 vCPUs (Intel Xeon).", "melt, quench and vibrations of the glass with PET-MAD, 6 runs (127 atoms): 2,725 to 2,866 s each on 4 vCPUs (AMD EPYC).", "r²SCAN relaxation of the glass in the DFT code, 6 runs (127 atoms): 168 to 658 s each on 16 vCPUs (AMD EPYC, Intel Xeon).", "levels of the glass in the DFT code, once with HSE06 and twice with dielectric-dependent PBE0, 6 runs (127 atoms): 252 to 1,050 s each on 16 vCPUs (AMD EPYC, Intel Xeon).", "melt and quench of the insulator on the channel with PET-MAD, 10 runs (311 atoms): 808 to 1,613 s each on 16 vCPUs (AMD EPYC, Intel Xeon).", "r²SCAN relaxation of the stack in the DFT code, 10 runs (401 atoms): 300 to 1,092 s each on 16 vCPUs (AMD EPYC, Intel Xeon)."]}